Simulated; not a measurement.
{"formula": "Sc3Pt2Ga4", "space_group": "C2/m", "property": "orbital make-up of the electronic states", "method": {"name": "r²SCAN, with Löwdin's projections of the states", "program": "our DFT code", "known_error": "In our tests on 61 crystals, our DFT code and VASP agreed within 0.05 eV on a centre and 1 point on a share nine times in ten, but another choice of orbitals often changes a share by 10 to 60% of itself, and typically moves a centre by 0.1 eV, or by 0.3 for an early metal's d and 0.7 for a metal's p."}, "notes": ["Our DFT code projects the states on free atoms' orbitals, made orthogonal by Löwdin's method, and our own script averages over energy, so counts and shares are approximate.", "A shell's centre is the mean energy of the middle 80% of its filled states, over all its element's atoms, and its marks are the means around their 10% and 90% points. Its count includes its share of the bonds, so a formally empty shell has one too.", "Energies are from the Fermi level, and states are counted down to −12 eV, or −17 for Sc 3d, Ga 4s and Ga 4p. A shell may have gaps between its marks, so its centre is a mean and needn't be a level. Weight in a distant band can pull a mark far out, and the centre too.", "Densities of states are of both spins, and are converged to about 5%, except beside narrow peaks and in dips. Those at the Fermi level are averaged over about 0.1 eV, so beside a steep edge they take in its tail.", "The rest of the states lies in shells that aren't named, such as most elements' outer s, or in no orbital, as between the atoms. Most metals' empty p shells aren't projected on, so their neighbours' counts and shares take in part of that weight.", "The d shell of Sc is wide enough to take in part of the neighbours' states, so its weight in the filled states and at the Fermi level can be too high.", "These states are calculated without spin–orbit coupling, which would split Pt 5d."], "structure": {"cell": {"a": 9.726, "b": 4.364, "c": 8.248, "beta": 117.67}, "sites": [["Sc", "2a", 0, 0, 0], ["Sc", "4i", 0.3375, 0, 0.3286], ["Pt", "4i", 0.3897, 0, 0.7249], ["Ga", "4i", 0.0914, 0, 0.4235], ["Ga", "4i", 0.3124, 0, 0.9792]], "relaxed_in": "r²SCAN", "starting_structure": "a calculated one from the Open Quantum Materials Database"}, "values": {"filled_shells": {"Sc 3d": {"electrons_per_atom": 1.8, "centre_eV": -2.28, "lower_mark_eV": -6.2, "upper_mark_eV": -0.3}, "Pt 5d": {"electrons_per_atom": 8.9, "centre_eV": -3.84, "lower_mark_eV": -5.2, "upper_mark_eV": -2.4}, "Ga 4s": {"electrons_per_atom": 1.1, "centre_eV": -6.97, "lower_mark_eV": -9.2, "upper_mark_eV": -2.4}, "Ga 4p": {"electrons_per_atom": 2.4, "centre_eV": -3.12, "lower_mark_eV": -7.0, "upper_mark_eV": -0.6}}, "states_at_the_fermi_level_per_eV_per_atom": 0.29, "mean_states_per_eV_per_atom_in_ranges_from_the_fermi_level": {"−1.5 to 0 eV": 0.49, "−0.3 to 0 eV": 0.37, "0 to 0.3 eV": 0.23, "0 to 1.5 eV": 0.5}, "shares_at_the_fermi_level_percent": {"Sc 3d": 52, "Ga 4p": 29, "Pt 5d": 10, "Ga 4s": 3, "the rest": 6}, "states_at_the_fermi_level_per_eV_per_atom_of_its_element": {"Sc 3d": 0.44, "Pt 5d": 0.13, "Ga 4s": 0.02, "Ga 4p": 0.19}}, "ground_state": {"method": "r²SCAN", "program": "our DFT code", "energy_above_hull_meV_per_atom": 17, "magnetic_order": "none"}, "notes_on_the_results": {"notes": ["Within 1.5 eV of the Fermi level the density of states, per eV and atom and averaged over about 0.1 eV, is highest (0.83) at +0.85 eV. Within 1.5 eV of the Fermi level it is lowest (0.20) at +0.25 eV."]}, "run_times": {"this_property": ["Our DFT code, r²SCAN single point with density of states (9 atoms, 9×9×9 k-mesh, 17×17×17 k-mesh for the density of states): 71 s on 16 vCPUs (AMD EPYC)."]}}